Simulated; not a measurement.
{"formula": "V3As2", "space_group": "P4/m", "property": "magnetic ground state among collinear orders", "method": {"name": "r²SCAN", "program": "dft", "known_error": "On metals of V to Ni other than oxides and halides in our tests, it told rightly whether a magnet has a net moment or is an antiferromagnet in 82 of 96, made strong magnets' net moments 14% too large on average, and gave moments to 13 of 22 that have no magnetic order. Its competing phases and elements may have used one too. Put on one zero, their energies agreed within 0.13 meV per atom in nine of ten, but about one magnetic run in fifty ended in another state."}, "notes": ["The moments are spins alone, and a site's is that within a sphere whose radius is about 0.4 of its atom's shortest bond.", "A label such as V1 counts that element's sites, in the structure's order.", "The polarisation is averaged over about 0.1 eV.", "Moments that are too large can reverse the polarisation's sign, as they do in iron.", "In our tests r²SCAN made most magnetic metals' net moments too large, a few by over half. A weak moment can be several times too large, and even a large one may not be real.", "r²SCAN's large moments on V made several metals' volumes over 5% too large in our tests."], "caution": "Some of these results are doubtful; see the notes after them.", "values": {"magnetic_order": "ferrimagnetic", "kind_of_order_is_decided_in_this_method": true, "net_moment_μB_per_formula_unit": 1.0, "magnetisation_T": 0.15, "site_moments_μB": {"V1": 1.23, "V2": -1.21, "V3": 1.81, "V4": 1.27, "V5": -1.33, "As2": -0.06}, "spin_polarisation_at_fermi_level_percent": 25, "list_of_orders": [{"order": "the ground state's order (spins opposed in all of the V2–V4 pairs at 2.70 Å, none of the V3–V4 pairs at 3.20 Å, all of the V4–V5 pairs at 3.23 Å and none of the V3–V3 pairs at 3.34 Å)", "energy_meV_per_magnetic_atom": -29}, {"order": "spins opposed in all of the V2–V4 pairs at 2.70 Å, half of the V3–V4 pairs at 3.20 Å, all of the V4–V5 pairs at 3.23 Å and all of the V3–V3 pairs at 3.34 Å", "energy_meV_per_magnetic_atom": -21}, {"order": "spins opposed in all of the V2–V4 pairs at 2.70 Å, half of the V3–V4 pairs at 3.20 Å, all of the V4–V5 pairs at 3.23 Å and none of the V3–V3 pairs at 3.34 Å", "energy_meV_per_magnetic_atom": -9.3}, {"order": "spins opposed in all of the V2–V4 pairs at 2.70 Å, none of the V3–V4 pairs at 3.20 Å, none of the V4–V5 pairs at 3.23 Å and none of the V3–V3 pairs at 3.34 Å", "energy_meV_per_magnetic_atom": 0}]}, "structure": {"cell": {"a": 9.531, "c": 3.319}, "sites": [["V", "1a", 0, 0, 0], ["V", "1d", 0.5, 0.5, 0.5], ["V", "2e", 0, 0.5, 0], ["V", "4j", 0.3146, 0.3736, 0], ["V", "4k", 0.1022, 0.7893, 0.5], ["As", "4j", 0.0875, 0.2546, 0], ["As", "4k", 0.217, 0.548, 0.5]], "relaxed_in": "r²SCAN", "starting_structure": "a measured one from the Crystallography Open Database"}, "ground_state": {"method": "r²SCAN", "program": "dft", "energy_above_hull_meV_per_atom": 1}, "notes_on_the_results": {"notes": ["By their coarse meshes of k-points, the list's energies can be several meV off.", "Spins are opposed in all of the V2–V4 pairs at 2.71 Å and in all of the V1–V5 pairs at 2.78 Å.", "This is the lowest state found from 73 collinear starts. The list's distances and energies, per V, are from rougher runs with fewer k-points, on the structure relaxed from parallel spins. With the two compared states relaxed and with the full k-points, this state lies 31 meV per V below the state that parallel spins led to. Some spins of a parallel start turned over by themselves, so there is no relaxed parallel state to compare with. The list leaves out further states, from +8.5 up."]}}